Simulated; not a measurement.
{"formula": "Ti2VPd", "space_group": "Ama2", "property": "relaxed structure and formation energy", "method": {"name": "r²SCAN", "program": "dft", "known_error": "On magnetic metals in our tests, it missed measured formation enthalpies by 0.08 eV per atom and volumes by 2% on average. Its competing phases and elements may have used any of our builds. Put on one zero, their energies agreed within 0.13 meV per atom in nine of ten, but about one magnetic run in fifty ended in another state."}, "notes": ["A learned potential took the relaxation's first steps, and DFT finished it. No distortion of lower symmetry was looked for, except any that an order of spins or orbitals brings, so the crystal may be unstable against one.", "The hull is built from a list of measured and predicted phases of these elements, in the same method. Most of those were relaxed by a learned potential and then loosely by DFT, which in a few left the potential's cell as it was.", "In our tests the cohesive energies of 22 transition metals missed by 0.4 eV per atom on average, and a compound carries its elements' errors in proportion.", "The states at the Fermi level are averaged over about 0.1 eV.", "A label such as Ti1 counts that element's sites, in the structure's order.", "The formation energy is relative to ω-Ti (lower in r²SCAN than its usual form), bcc V and fcc Pd (ferromagnetic in r²SCAN, unlike the real metal; the moments lower that metal by about 10 meV per Pd atom).", "r²SCAN can give a metal moments that are too large, or that the real one lacks, and can choose the wrong order."], "caution": "Some of these results are doubtful; see the notes after them.", "structure": {"cell": {"a": 4.963, "b": 7.085, "c": 7.011}, "sites": [["Ti", "4a", 0, 0, 0], ["Ti", "4b", 0.25, 0.1277, 0.3872], ["V", "4b", 0.25, 0.3802, 0.137], ["Pd", "4b", 0.25, 0.2573, 0.7576]], "relaxed_in": "r²SCAN", "before_relaxation": {"source": "a calculated one from the Open Quantum Materials Database", "space_group": "Ama2", "cell": {"a": 4.978, "b": 6.985, "c": 6.98}, "sites": [["Ti", "4a", 0, 0, 0], ["Ti", "4b", 0.25, 0.125, 0.3789], ["V", "4b", 0.25, 0.3768, 0.127], ["Pd", "4b", 0.25, 0.2489, 0.7519]]}}, "values": {"formation_energy_eV_per_atom": -0.299, "energy_above_hull_meV_per_atom": 53, "cohesive_energy_eV_per_atom": 4.83, "band_gap_eV": 0.0, "states_at_fermi_level_per_eV_per_atom": 1.01, "unenhanced_sommerfeld_coefficient_mJ_per_K2_per_mol_of_atoms": 2.37, "density_g_per_cm3": 6.82, "volume_Å3_per_atom": 15.41, "magnetic_order": "antiferromagnetic", "kind_of_order_is_decided_in_this_method": true, "net_moment_μB_per_formula_unit": 0.0, "dimensions_of_bonding": 3, "is_polar": true, "nearest_neighbours_Å": {"Ti–Ti": 2.48, "Ti–V": 2.48, "Ti–Pd": 2.75}, "neighbours": {"Ti1": "6 Ti (2 at 2.48, 2 at 3.02 and 2 at 3.12 Å, the nearest two 180° apart), 4 Pd (2 at 2.78 and 2 at 2.79 Å) and 4 V (2 at 2.96 and 2 at 3.12 Å)", "Ti2": "4 V (1 at 2.48, 1 at 2.51 and 2 at 3.04 Å), 4 Pd (1 at 2.75, 2 at 2.77 and 1 at 2.78 Å) and 6 Ti (2 at 3.02, 2 at 3.07 and 2 at 3.12 Å)", "V": "8 Ti (2 at 2.48 to 2.51 and 6 at 2.96 to 3.12 Å), 4 Pd at 2.80 Å and 2 V at 3.01 Å", "Pd": "8 Ti at 2.75 to 2.79 Å and 4 V at 2.80 Å [icosahedron]"}, "lowest_mixture_of_other_formulas": [{"formula": "Ti2V2Pd", "space_group": "I4/mmm", "share_of_atoms": 0.625, "formation_energy_eV_per_atom": -0.288, "structure_is_by_analogy": true}, {"formula": "Ti2Pd", "space_group": "I4/mmm", "share_of_atoms": 0.375, "formation_energy_eV_per_atom": -0.453, "structure_is_from": "the Materials Project"}], "energy_above_that_mixture_meV_per_atom": 51}, "notes_on_the_results": {"notes": ["The crystal lies 53 meV per atom above another structure of this formula, one from OQMD in space group P4/mmm. That structure has a formation energy of −0.352 eV per atom and 15.4 Å³ per atom, and is listed with 4 atoms in its primitive cell. On its own mesh of k-points, that structure's gap is zero in r²SCAN."]}, "run_times": {"relaxation_and_ground_state": ["The learned potential PET-OMat, first guess at the structure, which DFT may not use (8 atoms): 12 s on 4 vCPUs (Intel Xeon).", "r²SCAN single point, 7 runs (8 atoms): from 16 s (360 k-points, light settings) to 47 s (400 k-points, spin-polarised, light settings) on 4 vCPUs (Intel Xeon), summing to 4.2 min.", "r²SCAN single point, 20 runs (spin-polarised): from 10 s (8 atoms, 360 k-points, light settings) to 2.6 min (16 atoms, 200 k-points, light settings) on 16 vCPUs, summing to 14 min.", "r²SCAN relaxation, 4 runs (spin-polarised): from 28 s (8 atoms, 320 k-points, 7 steps) to 93 s (16 atoms, 180 k-points, 6 steps) on 16 vCPUs, summing to 3.1 min.", "r²SCAN single point, 2 runs (8 atoms, spin-polarised, light settings): 1.7 min (360 k-points) and 1.9 min (384 k-points) on 4 vCPUs (Intel Xeon).", "r²SCAN single point with band energies (16 atoms, 384 k-points, bands at 176 k-points, spin-polarised): 74 s on 16 vCPUs (AMD EPYC).", "Together these used 5.4 vCPU-hours."]}}